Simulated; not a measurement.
{"series": "Ions by the loss of F from MoFₙCl3, in the gas", "what_changes": "the number of F ligands, n", "about": "These values are gathered from the members' own records, and the series may have further members that aren't given here. A pair of members is compared in the methods that have both. The methods disagree on it if two put it in opposite orders, each by more than any stated margin, and it's otherwise too close to tell if one is within that margin. Signs are counted likewise. A percentage is null where the mean size is within the margin. Agreement between methods doesn't show that they're right.", "quantities": [{"quantity": "the threshold at 0 K of dissociative attachment, with the electron on what is lost, in eV", "methods_and_checks": ["A threshold is the least energy that an electron has to bring for the parts at rest, with no barrier or resonance calculated, and a negative one means that the step gives out energy. Single points in PySCF, in a triple-zeta basis with diffuse functions (quadruple zeta for CCSD(T)), on ωB97X-D3(BJ) structures, with a shared spin–orbit shift and, unless the value is vertical, zero-point energy. A member may never have been made. Each ion has the lowest form that any start reached. Other isomers weren't searched for, and may lie lower. Thresholds of attachment aren't checked against measurements."], "members": [{"member": "e⁻ + MoFCl3 → MoCl3 + F⁻", "ωB97M-V": 1.24, "PBE0-D3(BJ)": 1.34, "r²SCAN-D4": 1.58, "B2GP-PLYP-D3(BJ)": 1.3, "CCSD(T)": 1.24}, {"member": "e⁻ + MoF2Cl3 → MoFCl3 + F⁻", "ωB97M-V": 0.08, "PBE0-D3(BJ)": 0.21, "r²SCAN-D4": 0.53, "B2GP-PLYP-D3(BJ)": 0.2, "CCSD(T)": 0.18}, {"member": "e⁻ + MoF3Cl3 → MoF2Cl3 + F⁻", "ωB97M-V": -0.57, "PBE0-D3(BJ)": -0.31, "r²SCAN-D4": 0.18, "B2GP-PLYP-D3(BJ)": -0.18, "CCSD(T)": -0.32}], "agreement": {"margin": 0.05, "all methods": {"on_each_member's_sign": {"agree": 2, "disagree": 1}, "on_each_pair's_order": {"agree": 3, "disagree": 0}}, "PBE0-D3(BJ) against ωB97M-V": {"on_each_member's_sign": {"agree": 3, "disagree": 0}, "on_each_pair's_order": {"agree": 3, "disagree": 0}, "mean_difference": 0.163, "mean_absolute_difference_as_percent_of_the_mean_size": 25.9, "mean_absolute_difference_in_changes_between_members_as_percent_of_their_mean_size": 8.8}, "r²SCAN-D4 against ωB97M-V": {"on_each_member's_sign": {"agree": 2, "disagree": 1}, "on_each_pair's_order": {"agree": 3, "disagree": 0}, "mean_difference": 0.513, "mean_absolute_difference_as_percent_of_the_mean_size": 81.5, "mean_absolute_difference_in_changes_between_members_as_percent_of_their_mean_size": 22.7}, "B2GP-PLYP-D3(BJ) against ωB97M-V": {"on_each_member's_sign": {"agree": 3, "disagree": 0}, "on_each_pair's_order": {"agree": 3, "disagree": 0}, "mean_difference": 0.19, "mean_absolute_difference_as_percent_of_the_mean_size": 30.2, "mean_absolute_difference_in_changes_between_members_as_percent_of_their_mean_size": 18.2}, "CCSD(T) against ωB97M-V": {"on_each_member's_sign": {"agree": 3, "disagree": 0}, "on_each_pair's_order": {"agree": 3, "disagree": 0}, "mean_difference": 0.117, "mean_absolute_difference_as_percent_of_the_mean_size": 18.5, "mean_absolute_difference_in_changes_between_members_as_percent_of_their_mean_size": 13.8}}}, {"quantity": "the threshold at 0 K of dissociative ionisation, in eV", "methods_and_checks": ["A threshold is the least energy that an electron has to bring for the parts at rest, with no barrier or resonance calculated, and a negative one means that the step gives out energy. Single points in PySCF, in a triple-zeta basis with diffuse functions (quadruple zeta for CCSD(T)), on ωB97X-D3(BJ) structures, with a shared spin–orbit shift and, unless the value is vertical, zero-point energy. A member may never have been made. Each ion has the lowest form that any start reached. Other isomers weren't searched for, and may lie lower. The check that follows covers only the members that are marked as within it. On 16 measured thresholds of dissociative ionisation (of halomethanes, three hydrides and three carbonyls), ωB97M-V is off by a mean of 0.25 eV (2.1%), which passes the limit of 3% that was set beforehand, as do its trends."], "members": [{"member": "e⁻ + MoFCl3 → MoCl3⁺ + F + 2 e⁻", "ωB97M-V": 13.68, "PBE0-D3(BJ)": 13.53, "r²SCAN-D4": 13.64, "B2GP-PLYP-D3(BJ)": 13.51, "CCSD(T)": 13.56}, {"member": "e⁻ + MoF2Cl3 → MoFCl3⁺ + F + 2 e⁻", "ωB97M-V": 12.52, "PBE0-D3(BJ)": 12.38, "r²SCAN-D4": 12.55, "B2GP-PLYP-D3(BJ)": 12.35, "CCSD(T)": 12.48}, {"member": "e⁻ + MoF3Cl3 → MoF2Cl3⁺ + F + 2 e⁻", "ωB97M-V": 12.33, "PBE0-D3(BJ)": 12.27, "r²SCAN-D4": 12.5, "B2GP-PLYP-D3(BJ)": 12.3, "CCSD(T)": 12.36}], "agreement": {"margin": 0.05, "all methods": {"on_each_member's_sign": {"agree": 3, "disagree": 0}, "on_each_pair's_order": {"agree": 2, "disagree": 0, "too_close_to_tell": 1}}, "PBE0-D3(BJ) against ωB97M-V": {"on_each_member's_sign": {"agree": 3, "disagree": 0}, "on_each_pair's_order": {"agree": 3, "disagree": 0}, "mean_difference": -0.117, "mean_absolute_difference_as_percent_of_the_mean_size": 0.9, "mean_absolute_difference_in_changes_between_members_as_percent_of_their_mean_size": 6.7}, "r²SCAN-D4 against ωB97M-V": {"on_each_member's_sign": {"agree": 3, "disagree": 0}, "on_each_pair's_order": {"agree": 2, "disagree": 0, "too_close_to_tell": 1}, "mean_difference": 0.0533, "mean_absolute_difference_as_percent_of_the_mean_size": 0.6, "mean_absolute_difference_in_changes_between_members_as_percent_of_their_mean_size": 15.6}, "B2GP-PLYP-D3(BJ) against ωB97M-V": {"on_each_member's_sign": {"agree": 3, "disagree": 0}, "on_each_pair's_order": {"agree": 2, "disagree": 0, "too_close_to_tell": 1}, "mean_difference": -0.123, "mean_absolute_difference_as_percent_of_the_mean_size": 1.0, "mean_absolute_difference_in_changes_between_members_as_percent_of_their_mean_size": 10.4}, "CCSD(T) against ωB97M-V": {"on_each_member's_sign": {"agree": 3, "disagree": 0}, "on_each_pair's_order": {"agree": 3, "disagree": 0}, "mean_difference": -0.0433, "mean_absolute_difference_as_percent_of_the_mean_size": 0.5, "mean_absolute_difference_in_changes_between_members_as_percent_of_their_mean_size": 11.1}}}, {"quantity": "the threshold at 0 K of dissociative attachment, with the electron on what remains, in eV", "methods_and_checks": ["A threshold is the least energy that an electron has to bring for the parts at rest, with no barrier or resonance calculated, and a negative one means that the step gives out energy. Single points in PySCF, in a triple-zeta basis with diffuse functions (quadruple zeta for CCSD(T)), on ωB97X-D3(BJ) structures, with a shared spin–orbit shift and, unless the value is vertical, zero-point energy. A member may never have been made. Each ion has the lowest form that any start reached. Other isomers weren't searched for, and may lie lower. Thresholds of attachment aren't checked against measurements."], "members": [{"member": "e⁻ + MoFCl3 → MoCl3⁻ + F", "ωB97M-V": 2.06, "PBE0-D3(BJ)": 2.16, "r²SCAN-D4": 2.56, "B2GP-PLYP-D3(BJ)": 2.26, "CCSD(T)": 2.1}, {"member": "e⁻ + MoF2Cl3 → MoFCl3⁻ + F", "note": "CCSD(T) is unsure, since its triples move it by 0.82 eV for this value.", "ωB97M-V": 0.65, "PBE0-D3(BJ)": 0.88, "r²SCAN-D4": 1.41, "B2GP-PLYP-D3(BJ)": 1.0, "CCSD(T)": 0.83}, {"member": "e⁻ + MoF3Cl3 → MoF2Cl3⁻ + F", "note": "ωB97M-V is 0.38 eV from CCSD(T) for this value, so the main value is unsure. CCSD(T) is unsure, since its triples move it by 1.20 eV for this value.", "ωB97M-V": -1.36, "PBE0-D3(BJ)": -0.95, "r²SCAN-D4": -0.14, "B2GP-PLYP-D3(BJ)": -0.67, "CCSD(T)": -0.99}], "agreement": {"margin": 0.05, "all methods": {"on_each_member's_sign": {"agree": 3, "disagree": 0}, "on_each_pair's_order": {"agree": 3, "disagree": 0}}, "PBE0-D3(BJ) against ωB97M-V": {"on_each_member's_sign": {"agree": 3, "disagree": 0}, "on_each_pair's_order": {"agree": 3, "disagree": 0}, "mean_difference": 0.247, "mean_absolute_difference_as_percent_of_the_mean_size": 18.2, "mean_absolute_difference_in_changes_between_members_as_percent_of_their_mean_size": 9.1}, "r²SCAN-D4 against ωB97M-V": {"on_each_member's_sign": {"agree": 3, "disagree": 0}, "on_each_pair's_order": {"agree": 3, "disagree": 0}, "mean_difference": 0.827, "mean_absolute_difference_as_percent_of_the_mean_size": 60.9, "mean_absolute_difference_in_changes_between_members_as_percent_of_their_mean_size": 21.1}, "B2GP-PLYP-D3(BJ) against ωB97M-V": {"on_each_member's_sign": {"agree": 3, "disagree": 0}, "on_each_pair's_order": {"agree": 3, "disagree": 0}, "mean_difference": 0.413, "mean_absolute_difference_as_percent_of_the_mean_size": 30.5, "mean_absolute_difference_in_changes_between_members_as_percent_of_their_mean_size": 14.3}, "CCSD(T) against ωB97M-V": {"on_each_member's_sign": {"agree": 3, "disagree": 0}, "on_each_pair's_order": {"agree": 3, "disagree": 0}, "mean_difference": 0.197, "mean_absolute_difference_as_percent_of_the_mean_size": 14.5, "mean_absolute_difference_in_changes_between_members_as_percent_of_their_mean_size": 9.6}}}]}